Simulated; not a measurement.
{"formula": "La2Ga4O9", "space_group": "Pbam", "property": "large polarons", "method": {"name": "r²SCAN, by Fröhlich's model and Feynman's solution of it, from the band masses, the Born charges and the vibrations at Γ", "program": "dft", "known_error": "In our tests on six simple semiconductors and halides, the electrons' coupling lay within 20% of the value that follows from measurements in five (listed by Devreese, arXiv:cond-mat/0004497) and was half of it in CuCl (whose measured phonon we took from memory), and holes, edges of d or f bands and compounds of Pb, Bi or Po weren't tested."}, "notes": ["Masses are in electron masses, at the polar phonons' energy from each band edge, and α is the Fröhlich coupling. The model leaves out short-range forces, which can trap a carrier whatever its α.", "Here k is in the reciprocal vectors of the cell that is given.", "The remaining notes are on the crystal's structure and ground state.", "The gap in r²SCAN is typically 20 to 30% too narrow, by our tests."], "caution": "Some of these results are doubtful; see the notes after them.", "structure": {"cell": {"a": 7.746, "b": 8.692, "c": 5.875}, "sites": [["La", "4g", 0.152, 0.318, 0], ["Ga", "4e", 0, 0, 0.256], ["Ga", "4h", 0.1404, 0.6656, 0.5], ["O", "2d", 0, 0.5, 0.5], ["O", "4g", 0.1615, 0.0493, 0], ["O", "4h", 0.1449, 0.0744, 0.5], ["O", "8i", 0.1021, 0.7796, 0.24]], "relaxed_in": "r²SCAN", "starting_structure": "a calculated one from the Alexandria database"}, "values": {"electron_frohlich_coupling": null, "electron_polaron_binding_meV": null, "electron_polaron_mass_m_e": null, "hole_frohlich_coupling": null, "hole_polaron_binding_meV": null, "hole_polaron_mass_m_e": null, "mean_longitudinal_polar_phonon_meV": null}, "ground_state": {"method": "r²SCAN", "program": "dft", "energy_above_hull_meV_per_atom": 93, "magnetic_order": "none"}, "notes_on_the_results": {"notes": ["A vibration at Γ is imaginary, at 164i cm⁻¹, so the crystal would distort. That vibration's kinetic energy is 88% O.", "ε∞ is 3.89. What follows is for the undistorted crystal, and leaves out any vibration that stays imaginary with the long wave's own field. By the others, 1/ε∞ − 1/ε₀, as a mean over directions, is 0.203. The longitudinal polar modes that screen most lie between 18 and 88 meV. One mean stands for them only roughly. Of all this, only ε∞ counts as a value.", "Electrons, at Γ: the conductivity mass is 0.39, and α uses ⟨√m⟩² = 0.39. Summed over the polar modes, α is 2.19, and with a mean phonon of 52 meV the length √(ħ/2mω) is 13.8 Å. The polaron is bound by 117 meV, and its mass is 0.59. None of these numbers for the electrons counts as a value, since the crystal would distort.", "Holes, at the zone-boundary point k = (0, 0, 0.5): the conductivity mass is 3.6, and α uses ⟨√m⟩² = 15. Summed over the polar modes, α is 13.66, and with a mean phonon of 52 meV the length √(ħ/2mω) is 2.2 Å. The polaron is bound by 1170 meV, and its mass is 2100. By direction and band, the masses run from about 4.5 to 27 or more, so one mass stands for them only roughly. The polaron's binding and mass are unsure, since so strongly coupled a carrier may well trap itself and hop, which a large polaron's model doesn't describe. None of these numbers for the holes counts as a value, since the crystal would distort, and since in some directions their band turns back short of the energy at which its mass is fitted, which can make the conductivity mass several times too light."]}, "run_times": {"this_property": ["r²SCAN DFPT Γ-point phonons, permittivity and Born charges with their ground state (30 atoms, 24 k-points, further k-points of its own for the field's response): 6 s on one H100 GPU.", "r²SCAN single point with band energies, 2 runs (30 atoms, 24 k-points, bands at 56 k-points): 15 to 16 s each on 16 vCPUs (AMD EPYC).", "Together these used 8.3 vCPU-minutes and 6 s of an H100."]}}